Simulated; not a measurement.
{"series": "Mn on Sn's site in different crystals", "what_changes": "the host, in order of its band gap", "about": "These values are gathered from the members' own records, and the series may have further members that aren't given here. A pair of members is compared in the methods that have both. The methods disagree on it if two put it in opposite orders, each by more than any stated margin, and it's otherwise too close to tell if one is within that margin. Signs are counted likewise. A percentage is null where the mean size is within the margin. Agreement between methods doesn't show that they're right.", "quantities": [{"quantity": "the donor level, at which it stops being positive, in eV below the conduction-band bottom", "methods_and_checks": ["Each member is one guest atom in a supercell at one k-point, corrected for the cell's size, and usually by a larger cell in r²SCAN, which in narrow gaps has four. With VASP its structures were searched for in PBEsol and relaxed in r²SCAN, with rVV10 where that is named. The hybrids HSE06 and DD-RSH-CAM, in our DFT code, start mainly from those and from each other's, and r²SCAN's levels are set against HSE06's band edges, so the three aren't independent. Spin–orbit coupling is left out. Where an element has several sites, members may be on different ones. A value that isn't settled is left out, and the members' own records have further doubts. On 104 measured levels r²SCAN was 14% of the gap off on average, which passed our mark. It missed on 3d metals on a site and in Ge. On 105 measured levels HSE06 was 13% of the gap off on average, which passed our mark. It missed on 3d metals on a site, on interstitials and in Ge. On 98 measured levels DD-RSH-CAM was 16% of the gap off on average, which passed our mark. It missed on 3d metals on a site, on interstitials, in Ge, on single acceptors, on interstitial hydrogen and on 3d metals. The tests of the method as it's run here weren't blind: the calculation, and our rules for which values count, were refined after results on those cases had been seen, though nothing was fitted to them. In earlier blind tests against measurement, all three passed our mark on hydrogen and missed it on single donors, and r²SCAN passed it on 3d metals and missed it on single acceptors. A level in the gap is never negative, so the tally of signs says nothing here."], "members": [{"member": "SnO (P4/nmm)", "note": "None was found in each method."}, {"member": "SnO2 (P4_2/mnm)", "note": "None is counted, though there may be one, in r²SCAN.", "HSE06": 2.55, "DD-RSH-CAM": 2.62}, {"member": "Zn2SnO4 (P4_122)", "note": "It is (+3/0) in r²SCAN. It isn't settled in DD-RSH-CAM. It has no larger supercell.", "r²SCAN": 3.18, "HSE06": 3.1}]}, {"quantity": "the acceptor level, at which it turns negative, in eV above the valence-band top", "methods_and_checks": ["Each member is one guest atom in a supercell at one k-point, corrected for the cell's size, and usually by a larger cell in r²SCAN, which in narrow gaps has four. With VASP its structures were searched for in PBEsol and relaxed in r²SCAN, with rVV10 where that is named. The hybrids HSE06 and DD-RSH-CAM, in our DFT code, start mainly from those and from each other's, and r²SCAN's levels are set against HSE06's band edges, so the three aren't independent. Spin–orbit coupling is left out. Where an element has several sites, members may be on different ones. A value that isn't settled is left out, and the members' own records have further doubts. On 104 measured levels r²SCAN was 14% of the gap off on average, which passed our mark. It missed on 3d metals on a site and in Ge. On 105 measured levels HSE06 was 13% of the gap off on average, which passed our mark. It missed on 3d metals on a site, on interstitials and in Ge. On 98 measured levels DD-RSH-CAM was 16% of the gap off on average, which passed our mark. It missed on 3d metals on a site, on interstitials, in Ge, on single acceptors, on interstitial hydrogen and on 3d metals. The tests of the method as it's run here weren't blind: the calculation, and our rules for which values count, were refined after results on those cases had been seen, though nothing was fitted to them. In earlier blind tests against measurement, all three passed our mark on hydrogen and missed it on single donors, and r²SCAN passed it on 3d metals and missed it on single acceptors. A level in the gap is never negative, so the tally of signs says nothing here."], "members": [{"member": "SnO (P4/nmm)", "note": "None was found in each method."}, {"member": "SnO2 (P4_2/mnm)", "note": "None is counted, though there may be one, in r²SCAN.", "HSE06": 2.34, "DD-RSH-CAM": 2.39}, {"member": "Zn2SnO4 (P4_122)", "note": "It isn't settled in DD-RSH-CAM. It has no larger supercell.", "r²SCAN": 3.18, "HSE06": 2.67}]}, {"quantity": "formation energy from the elements at 0 K, with the Fermi level in mid-gap, in eV", "methods_and_checks": ["The guest comes from its element at 0 K, and any atom that it replaces returns to its own, so no compound limits their chemical potentials. The Fermi level is in the middle of HSE06's gap, and each method has its own lowest charge there. The elements have r²SCAN's structures and magnetic orders in each method, but for weak moments and moves worth under 0.05 eV, and any change that r²SCAN found in a larger supercell is added in each. Unless it's noted otherwise, the r²SCAN and rev-vdW-DF2 values are VASP's, shifted by our DFT code's difference from it on single points in r²SCAN. The HSE06 value comes from the same code and supercells as its levels, with no dispersion forces. The rev-vdW-DF2 value comes from single points in VASP on r²SCAN's structures and spins, at each charge within 0.5 eV of the lowest in r²SCAN. HSE06's and rev-vdW-DF2's formation energies haven't been checked against measurements."], "members": [{"member": "SnO (P4/nmm)", "note": "The charge in mid-gap is 0 in r²SCAN+rVV10, 0 in HSE06, +1 in rev-vdW-DF2. HSE06's value rests on elemental Mn, and a hybrid is poorly suited to a magnetic metal.", "r²SCAN+rVV10": -0.47, "HSE06": -1.36, "rev-vdW-DF2": 0.43}, {"member": "SnO2 (P4_2/mnm)", "note": "HSE06's value rests on elemental Mn, and a hybrid is poorly suited to a magnetic metal.", "r²SCAN": 0.05, "HSE06": 0.32, "rev-vdW-DF2": 0.05}, {"member": "Zn2SnO4 (P4_122)", "note": "HSE06's value rests on elemental Mn, and a hybrid is poorly suited to a magnetic metal. It has no larger supercell.", "r²SCAN": -0.6, "HSE06": -0.41, "rev-vdW-DF2": -0.43}], "agreement": {"margin": 0.1, "all methods": {"on_each_member's_sign": {"agree": 1, "disagree": 1, "too_close_to_tell": 1}, "on_each_pair's_order": {"agree": 1, "disagree": 2}}, "rev-vdW-DF2 against HSE06": {"on_each_member's_sign": {"agree": 1, "disagree": 1, "too_close_to_tell": 1}, "on_each_pair's_order": {"agree": 1, "disagree": 2}, "mean_difference": 0.5, "mean_absolute_difference_as_percent_of_the_mean_size": 99.5, "mean_absolute_difference_in_changes_between_members_as_percent_of_their_mean_size": 122.6}, "r²SCAN against HSE06": {"on_each_member's_sign": {"agree": 1, "disagree": 0, "too_close_to_tell": 1}, "on_each_pair's_order": {"agree": 1, "disagree": 0}, "mean_difference": -0.23, "mean_absolute_difference_as_percent_of_the_mean_size": 63.0, "mean_absolute_difference_in_changes_between_members_as_percent_of_their_mean_size": 11.0}}}]}